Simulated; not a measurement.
{"property": "hyperfine couplings of a paramagnetic defect, as ESR and ENDOR would see them", "host": "silicon", "formula": "Si", "defect": "As on a site of Si next to Zn on a site of Si", "symbol": "As_Si–Zn_Si", "charge": 0, "spin_S": "1/2", "method": "Every coupling is calculated by DFT, and not measured, in the plane-wave PAW program VASP 6.6.1 (a patched build), with the tensors as in Szász, Hornos, Marsman and Gali (Phys. Rev. B 88, 075202). Each is under its method's name: the screened hybrid HSE06; DD-PBE0, an unscreened hybrid with a share of 1/ε∞ = 0.089 of exact exchange (with ε∞ from HSE06 in our DFT code); the meta-GGA r²SCAN; or the GGA PBEsol. With less exact exchange a trapped carrier tends to spread further. The cell has 216 sites, on r²SCAN's lattice from our DFT code, with the Γ point alone, a cutoff of 400 eV and the PAW files As_GW, Si_GW and Zn_GW. The starting structure and the spin came from an earlier search over sites, shapes and spins, in r²SCAN and HSE06 in our DFT code. That state was first relaxed more tightly in HSE06 in that program. HSE06 relaxed it at that spin, aiming at forces under 0.05 eV/Å. Each method was then made self-consistent at that one structure and spin, from HSE06's orbitals. To show the one k-point's error, which is probably smaller in the hybrids, PBEsol was also run on a 2×2×2 Monkhorst–Pack mesh. It leaves out the frozen core's polarisation at As, Si and Zn. The calculation is scalar-relativistic, with no spin–orbit coupling, and so has no g shift and no orbital term. It has no vibrations either. Nuclear spins, moments and abundances are from EasySpin's table, after Stone (IAEA INDC(NDS)-0658 and 0650). For Zn the quadrupole moment is from Stone's later table (INDC(NDS)-0833).", "lab_check": "For nuclei other than transition-metal guests' own, the method passed its check against 73 measured couplings of 45 centres: HSE06's median error in a coupling's size was 7%, with 65 within 30%. DD-PBE0's was 7%, r²SCAN's 10% and PBEsol's 19%. HSE06's median error in 16 measured quadrupole couplings' sizes was 8%, and 58 of 71 centres had the point group of their source's model. Signs weren't checked, and many of the measured values were read from abstracts or from others' tables. Another 8 measured centres have no finished calculation.", "known_error": "In tests in HSE06 on a few centres, the largest coupling of the atom with the most spin changed by up to 7% in a cell twice as large (5 centres, in SiC, AlN, Si₃N₄ and HfO₂), by up to 3% with a higher cutoff and finer grids (9 centres), and by under 1% when relaxed further (10). In the first two of those tests, weaker couplings changed by up to 11% and 6%. All of those were at the Γ point. For five more centres in smaller cells of InGaZnO₄, In₂O₃ and ZnO, three of them at a mean-value point, the higher cutoff and finer grids changed none by over 4%. In narrower gaps the spin reaches further, and the errors are larger: for Se⁺ in Si, in PBEsol, 512 sites on a mesh changed the nearest Si's coupling by about 20%, and a weaker one by over a factor of two. Each PAW file was tested on a few small radicals or free ions, against all-electron X2C in PySCF in the same functional, with the coupling's operator by our own code. Each isotope below has VASP's error in a for the worst test with s-like spin, and for the worst with pure p or d spin, whose a comes from polarisation alone, where there was such a test. Those errors are percentages of the all-electron HSE06 value, and a positive one lies on the side away from zero. With p or d spin, much of r²SCAN's and PBEsol's difference from HSE06 in a is this error in the core's treatment, so b and the atoms' spins compare the functionals more fairly. The field gradients weren't tested in that way. Quadrupole couplings of B, Zn, Ga, Ge and In may be somewhat off. Searching 61 defects again, with three times the random moves, found a lower state at 7 of their 183 stable charges (4%).", "definitions": "Couplings are for H = S·A·I, with the state's whole spin S, and include the sign of the isotope's magnetic moment. The isotropic part a is the contact term. The axial part b is half of the dipolar principal value of largest size, so an axial tensor has a + 2b along its axis and a − b across it. At g = 2, 28.0 MHz splits a line by 1 mT. Vzz is the electric field gradient's principal value of largest size, and η is |Vxx − Vyy|/|Vzz|. In the methods other than HSE06, b and Vzz are from the principal values whose axes lie nearest to HSE06's. An atom's spin is the net spin, in electrons, of all the space that is nearer to it than to any other atom, so a vacancy's is shared among its neighbours. The parts by angular momentum are those within its PAW sphere, which misses much of a diffuse orbital and can take in some of a neighbour's. Places are in Å from the defect's middle. They and the axes are in the Cartesian frame of the primitive cell below. A small v is a vacancy.", "notes": ["In HSE06 13% of the net spin lies on the half of the cell's atoms that are furthest from the defect and from its main spins, so its couplings probably depend on the cell's size.", "In PBEsol on the mesh a level is partly filled, or a filled one lies above an empty one, so there the state isn't a gapped ground state at this spin.", "In PBEsol the largest coupling of the atom with the most spin differs between the one k-point and the mesh by 20% of the larger, so the other methods' values may be rough too.", "The energy changes little in HSE06 as the spin is shared otherwise among its atoms, so a real centre may share it otherwise, or show an average."], "structure_in_HSE06": {"in_words": "One As lies on a 4-fold site of Si, with 3 Si at 2.39 to 2.40 Å and 1 Zn at 2.46 Å. One Zn lies on a 4-fold site of Si, with 3 Si at 2.35 to 2.48 Å and 1 As at 2.46 Å. Those two atoms are 2.46 Å apart.", "atoms_as_element_x_y_z_spin": ["As -0.74 0.69 0.69 0.00", "Zn 0.74 -0.69 -0.69 0.13", "Si 2.00 0.70 -2.12 0.05", "Si 2.00 -2.12 0.70 0.05", "Si -2.11 2.09 -0.68 0.00", "Si -2.11 -0.68 2.09 0.00", "Si 0.64 2.08 2.08 0.01", "Si -0.73 -2.10 -2.10 0.26"]}, "spin_on_all_atoms_by_element": {"HSE06": {"As": 0.01, "Si": 0.87, "Zn": 0.13}, "DD-PBE0": {"As": 0.01, "Si": 0.89, "Zn": 0.11}, "r²SCAN": {"As": 0.01, "Si": 0.89, "Zn": 0.11}, "PBEsol": {"As": 0.01, "Si": 0.91, "Zn": 0.09}, "PBEsol on the mesh": {"As": 0.01, "Si": 0.9, "Zn": 0.1}}, "isotopes": {"⁶⁷Zn": {"I": "5/2", "γ/2π_MHz/T": 2.669, "Q_barn": 0.122, "natural_abundance_percent": 4.1, "tests_on_radicals": {"with s-like spin": {"all_electron_a_in_HSE06_MHz": 577, "VASP's_error_percent": {"HSE06": -2, "r²SCAN": -1, "PBEsol": 0}}, "VASP's_error_in_b_in_HSE06_percent": 3}}, "⁷⁵As": {"I": "3/2", "γ/2π_MHz/T": 7.315, "Q_barn": 0.314, "natural_abundance_percent": 100.0, "tests_on_radicals": {"with s-like spin": {"all_electron_a_in_HSE06_MHz": 1127, "VASP's_error_percent": {"HSE06": 2, "r²SCAN": -3, "PBEsol": 3}}, "with pure p spin": {"all_electron_a_in_HSE06_MHz": -25.0, "VASP's_error_percent": {"HSE06": 43, "r²SCAN": 218, "PBEsol": -30}}, "VASP's_error_in_b_in_HSE06_percent": 1}}, "²⁹Si": {"I": "1/2", "γ/2π_MHz/T": -8.465, "natural_abundance_percent": 4.6832, "tests_on_radicals": {"with s-like spin": {"all_electron_a_in_HSE06_MHz": -416, "VASP's_error_percent": {"HSE06": 1, "r²SCAN": -5, "PBEsol": 2}}, "with pure p spin": {"all_electron_a_in_HSE06_MHz": -145, "VASP's_error_percent": {"HSE06": 3, "r²SCAN": -15, "PBEsol": 8}}, "VASP's_error_in_b_in_HSE06_percent": -1}}}, "about_the_shells": "No symmetry was imposed on the runs. The approximate point group has those of the crystal's operations that keep the nearby atoms within 0.07 Å (0.2 Å in a flexible network, if its bonds match), and the main spins and their couplings within 15%, in HSE06 or on a mesh if one was run. Spins and tensors are averaged over it, since the supercell and its k-point often have less symmetry than the defect. Where they split like nuclei by more than that, the group found is too low. A shell is the nuclei of one element that lie about as far from the defect's middle and whose principal values match within about 5% of the largest, by symmetry or by chance. Its values are their mean, and its place, neighbours and axis are those of one of them. Only the defect's own atoms, those with the most spin and the most strongly coupled are given, and none that lies nearly as close to the defect's image in the next cell. The values are for one frozen structure, whose spin can be gathered on fewer atoms than ESR finds. A real centre that hops or tunnels between like distortions shows their average, and one on another of the host's sites may differ.", "approximate_point_group": "Cs", "shells": [{"nucleus": "⁶⁷Zn", "count": 1, "role": "the defect's own", "place_Å": "0.74 -0.69 -0.69", "from_the_nearest_atom_with_the_most_spin_Å": 2.48, "neighbours": "3 Si at 2.35 to 2.48 Å and 1 As at 2.46 Å", "spin_on_each_atom": {"HSE06": 0.127, "DD-PBE0": 0.108, "r²SCAN": 0.106, "PBEsol": 0.087, "PBEsol on the mesh": 0.096}, "spin_in_its_sphere_in_HSE06": {"s": -0.003, "p": 0.06, "d": 0.009}, "isotropic_a_MHz": {"HSE06": -21.0, "DD-PBE0": -13.5, "r²SCAN": -13.8, "PBEsol": -4.49, "PBEsol on the mesh": -5.41}, "axial_b_MHz": {"HSE06": 10.7, "DD-PBE0": 9.06, "r²SCAN": 9.07, "PBEsol": 7.23, "PBEsol on the mesh": 5.19}, "principal_values_in_HSE06_MHz": [-32.6, -30.9, 0.34], "axis_of_b_in_HSE06": "0.78 0.45 0.45", "quadrupole_coupling_eQVzz/h_MHz": {"HSE06": -23.1, "DD-PBE0": -21.1, "r²SCAN": -21.3, "PBEsol": -19.0, "PBEsol on the mesh": -14.3}, "η_in_HSE06": 0.51}, {"nucleus": "⁷⁵As", "count": 1, "role": "the defect's own", "place_Å": "-0.74 0.69 0.69", "from_the_nearest_atom_with_the_most_spin_Å": 3.95, "neighbours": "3 Si at 2.39 to 2.40 Å and 1 Zn at 2.46 Å", "spin_on_each_atom": {"HSE06": 0.005, "DD-PBE0": 0.006, "r²SCAN": 0.005, "PBEsol": 0.007, "PBEsol on the mesh": 0.006}, "spin_in_its_sphere_in_HSE06": {"s": -0.001, "p": 0.001, "d": 0.001}, "isotropic_a_MHz": {"HSE06": -21.0, "DD-PBE0": -16.3, "r²SCAN": -9.85, "PBEsol": -11.6, "PBEsol on the mesh": -12.1}, "axial_b_MHz": {"HSE06": 2.1, "DD-PBE0": 2.31, "r²SCAN": 2.22, "PBEsol": 2.52, "PBEsol on the mesh": 1.22}, "principal_values_in_HSE06_MHz": [-23.9, -22.4, -16.8], "axis_of_b_in_HSE06": "0.63 0.55 0.55", "quadrupole_coupling_eQVzz/h_MHz": {"HSE06": -105, "DD-PBE0": -101, "r²SCAN": -103, "PBEsol": -93.5, "PBEsol on the mesh": -90.1}, "η_in_HSE06": 0.04}, {"nucleus": "²⁹Si", "count": 1, "role": "the one with the most spin in HSE06", "place_Å": "-0.73 -2.10 -2.10", "neighbours": "3 Si at 2.33 to 2.34 Å and 1 Zn at 2.48 Å", "spin_on_each_atom": {"HSE06": 0.264, "DD-PBE0": 0.211, "r²SCAN": 0.212, "PBEsol": 0.162, "PBEsol on the mesh": 0.138}, "spin_in_its_sphere_in_HSE06": {"s": 0.012, "p": 0.108, "d": 0.001}, "isotropic_a_MHz": {"HSE06": -92.5, "DD-PBE0": -71.7, "r²SCAN": -85.7, "PBEsol": -61.1, "PBEsol on the mesh": -47.9}, "axial_b_MHz": {"HSE06": -35.4, "DD-PBE0": -28.3, "r²SCAN": -28.2, "PBEsol": -21.3, "PBEsol on the mesh": -17.5}, "principal_values_in_HSE06_MHz": [-163, -57.6, -56.7], "axis_of_b_in_HSE06": "0.61 0.56 0.56"}, {"nucleus": "²⁹Si", "count": 2, "place_Å": "2.00 -2.12 0.70", "from_the_nearest_atom_with_the_most_spin_Å": 3.91, "neighbours": "3 Si at 2.32 to 2.36 Å and 1 Zn at 2.36 Å", "spin_on_each_atom": {"HSE06": 0.051, "DD-PBE0": 0.045, "r²SCAN": 0.044, "PBEsol": 0.038, "PBEsol on the mesh": 0.054}, "spin_in_its_sphere_in_HSE06": {"s": 0.002, "p": 0.02, "d": 0.002}, "isotropic_a_MHz": {"HSE06": -16.6, "DD-PBE0": -12.6, "r²SCAN": -16.3, "PBEsol": -11.0, "PBEsol on the mesh": -16.5}, "axial_b_MHz": {"HSE06": -6.79, "DD-PBE0": -5.99, "r²SCAN": -5.91, "PBEsol": -4.93, "PBEsol on the mesh": -6.39}, "principal_values_in_HSE06_MHz": [-30.2, -10.3, -9.31], "axis_of_b_in_HSE06": "0.72 -0.30 0.62"}, {"nucleus": "²⁹Si", "count": 2, "place_Å": "-3.43 -4.77 -2.04", "from_the_nearest_atom_with_the_most_spin_Å": 3.79, "neighbours": "4 Si at 2.36 to 2.37 Å", "spin_on_each_atom": {"HSE06": 0.033, "DD-PBE0": 0.03, "r²SCAN": 0.03, "PBEsol": 0.027, "PBEsol on the mesh": 0.023}, "spin_in_its_sphere_in_HSE06": {"s": 0.002, "p": 0.014, "d": 0.001}, "isotropic_a_MHz": {"HSE06": -12.6, "DD-PBE0": -10.4, "r²SCAN": -14.5, "PBEsol": -9.71, "PBEsol on the mesh": -8.33}, "axial_b_MHz": {"HSE06": -4.88, "DD-PBE0": -4.44, "r²SCAN": -4.45, "PBEsol": -3.8, "PBEsol on the mesh": -3.08}, "principal_values_in_HSE06_MHz": [-22.4, -7.97, -7.47], "axis_of_b_in_HSE06": "0.62 0.60 0.50"}, {"nucleus": "²⁹Si", "count": 2, "place_Å": "3.35 -0.72 2.02", "from_the_nearest_atom_with_the_most_spin_Å": 5.97, "neighbours": "4 Si at 2.36 Å", "spin_on_each_atom": {"HSE06": 0.032, "DD-PBE0": 0.03, "r²SCAN": 0.03, "PBEsol": 0.028, "PBEsol on the mesh": 0.025}, "spin_in_its_sphere_in_HSE06": {"s": 0.001, "p": 0.013, "d": 0.001}, "isotropic_a_MHz": {"HSE06": -10.9, "DD-PBE0": -9.02, "r²SCAN": -12.9, "PBEsol": -8.63, "PBEsol on the mesh": -7.65}, "axial_b_MHz": {"HSE06": -4.51, "DD-PBE0": -4.3, "r²SCAN": -4.33, "PBEsol": -3.87, "PBEsol on the mesh": -2.87}, "principal_values_in_HSE06_MHz": [-19.9, -6.64, -6.11], "axis_of_b_in_HSE06": "0.66 0.48 0.58"}, {"nucleus": "²⁹Si", "count": 1, "place_Å": "-0.70 -4.77 -4.77", "from_the_nearest_atom_with_the_most_spin_Å": 3.78, "neighbours": "4 Si at 2.35 to 2.36 Å", "spin_on_each_atom": {"HSE06": 0.027, "DD-PBE0": 0.025, "r²SCAN": 0.026, "PBEsol": 0.023, "PBEsol on the mesh": 0.019}, "spin_in_its_sphere_in_HSE06": {"s": 0.001, "p": 0.012, "d": 0.001}, "isotropic_a_MHz": {"HSE06": -10.5, "DD-PBE0": -8.73, "r²SCAN": -12.3, "PBEsol": -8.32, "PBEsol on the mesh": -6.87}, "axial_b_MHz": {"HSE06": -4.17, "DD-PBE0": -3.85, "r²SCAN": -3.88, "PBEsol": -3.37, "PBEsol on the mesh": -2.68}, "principal_values_in_HSE06_MHz": [-18.8, -6.48, -6.22], "axis_of_b_in_HSE06": "0.57 0.58 0.58"}, {"nucleus": "²⁹Si", "count": 2, "place_Å": "4.73 -2.05 3.40", "from_the_nearest_atom_with_the_most_spin_Å": 7.75, "neighbours": "4 Si at 2.36 Å", "spin_on_each_atom": {"HSE06": 0.015, "DD-PBE0": 0.014, "r²SCAN": 0.014, "PBEsol": 0.013, "PBEsol on the mesh": 0.014}, "spin_in_its_sphere_in_HSE06": {"s": 0.001, "p": 0.006, "d": 0.001}, "isotropic_a_MHz": {"HSE06": -5.0, "DD-PBE0": -4.1, "r²SCAN": -6.15, "PBEsol": -3.91, "PBEsol on the mesh": -4.35}, "axial_b_MHz": {"HSE06": -2.09, "DD-PBE0": -2.03, "r²SCAN": -2.05, "PBEsol": -1.87, "PBEsol on the mesh": -1.86}, "principal_values_in_HSE06_MHz": [-9.17, -3.06, -2.76], "axis_of_b_in_HSE06": "0.69 -0.32 0.65"}], "agreement_between_methods": {"about": "Each is against HSE06. The overlap is 1 − Σ|s − s′|/Σ(|s| + |s′|) over all atoms, and is 1 where their spins are the same. The counts and the mean are over the shells above that have a principal value of 5 MHz or more in HSE06, and the mean is of the changes' sizes, in the principal value whose axis lies nearest to that of HSE06's largest.", "DD-PBE0": {"overlap_of_the_atoms'_spins": 0.9, "shells_with_the_same_sign_of_a": "8 of 8", "same_strongest_shell": true, "mean_change_in_the_largest_principal_value_percent": 17}, "r²SCAN": {"overlap_of_the_atoms'_spins": 0.89, "shells_with_the_same_sign_of_a": "8 of 8", "same_strongest_shell": true, "mean_change_in_the_largest_principal_value_percent": 16}, "PBEsol": {"overlap_of_the_atoms'_spins": 0.8, "shells_with_the_same_sign_of_a": "8 of 8", "same_strongest_shell": true, "mean_change_in_the_largest_principal_value_percent": 31}}, "host_crystal": {"space_group": "Fd-3m", "primitive_cell_Å": ["0.0000 2.7221 -2.7221", "-2.7221 -2.7221 0.0000", "0.0000 2.7221 2.7221"], "supercell_matrix": [[-3, -6, -3], [-3, 0, 3], [-3, 0, -3]], "nearest_image_Å": 16.3}, "run_times": ["a rough start in PBEsol or PBEsol+U, an HSE06 relaxation, and the couplings in HSE06 and then in the three other methods, and in PBEsol on a mesh, in VASP (216 atoms): 6,236 s on 32 vCPUs (AMD EPYC)."]}